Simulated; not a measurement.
{"formula": "Ga2Te2Se", "space_group": "Imm2", "property": "spin–orbit splittings at the band edges", "method": {"name": "r²SCAN with spin–orbit coupling", "program": "dft", "known_error": "In our tests on 11 semiconductors with no atom heavier than tellurium, r²SCAN's split-off energies were typically 5% under the measured ones (in Carrier and Wei, arXiv:cond-mat/0403409), while its gaps are usually too narrow, and its spin splittings have had only one test against measurement (Sakano et al., arXiv:1205.3005)."}, "notes": ["The bands, and so the gap, were made self-consistent with spin–orbit coupling, with no atom moved.", "Coordinates of k are in the reciprocal axes of the conventional cell.", "The remaining notes are on the crystal's structure and ground state.", "The gap in r²SCAN+rVV10 is typically 20 to 30% too narrow, by our tests.", "With spin–orbit coupling a gap in r²SCAN+rVV10 is usually too narrow, so it needn't be nearer the real one than the gap without."], "caution": "Some of these results are doubtful; see the notes after them.", "values": {"r²SCAN_gap_without_the_coupling_eV": 1.43, "r²SCAN_gap_with_the_coupling_eV": 1.3, "valence_top_at": "near k = (0.01, 0, 0.01)", "conduction_bottom_at": "near k = (0.01, 1, 0.27)", "valence_spin_splitting_meV": 10, "valence_spin_splitting_coefficient_α_eV_Å": 0.49, "conduction_spin_splitting_meV": 7}, "measured": ["Measured on Ga2SeTe2 (defect zincblende, vacancies without long-range order, F-43m): band gap 1.27 eV (optical transmission and reflectance).", "Measured on Ga2SeTe2 (defect zincblende with ordered vacancy planes, F-43m): band gap 1.22 eV (optical transmission and reflectance)."], "structure": {"cell": {"a": 4.118, "b": 12.163, "c": 5.855}, "sites": [["Ga", "4d", 0, 0.1542, 0], ["Te", "4d", 0, 0.3456, 0.2119], ["Se", "2a", 0, 0, 0.2428]], "relaxed_in": "r²SCAN+rVV10", "starting_structure": "a calculated one, made by putting other elements into a structure from the Materials Project or the Crystallography Open Database and relaxing it with the learned potential PET-OMat"}, "ground_state": {"method": "r²SCAN+rVV10", "program": "dft", "energy_above_hull_meV_per_atom": 17, "magnetic_order": "none"}, "notes_on_the_results": {"notes": ["Without the coupling, the valence edge at Γ has three levels within 399 meV. With it, the second pair of levels there lies 237 meV lower than the first, and the third 810 meV lower. The closest fit to one threefold level has a split-off energy of 635 meV. That doesn't count as a value, since levels so far apart may be unrelated, and fit by chance.", "Without the coupling, the conduction edge isn't a threefold level that lies clear of the other bands, so it gets no split-off energy.", "Spins at the valence edge: the band's two branches lie 10 meV apart. The edge lies 0.013 Å⁻¹ from Γ, where time reversal makes them meet, and 2.1 meV higher than the band there. Near Γ they part by 2αk, with a linear coefficient α of 0.49 eV Å along [1 0 0], 0.08 along [0 1 0], and next to nothing at right angles to both. The spins keep mostly to one axis, along [0 1 0]. Their component along it makes up 98% of their squared length, with each direction of k weighted by its splitting squared. Rashba's pattern makes up 64% of the spins' squared length, with the same weights.", "Spins at the conduction edge: the band's two branches lie 7.5 meV apart. The edge is a valley away from the k-points at which time reversal makes them meet, so it has no linear coefficient. Of such points the band comes nearest to the edge at the zone-boundary point k = (0, 1, 0), 115 meV higher, near which its branches part by 2αk, with α of 0.58 eV Å along [0 1 0], 0.41 along [1 0 0], and next to nothing at right angles to both."]}, "run_times": {"this_property": ["r²SCAN single point, 2 runs (5 atoms): 10 s (64 k-points) and 15 s (243 k-points) on 4 vCPUs (Intel Xeon).", "r²SCAN single point with band energies, 3 runs (5 atoms, 64 k-points): from 8 s (bands at 8 k-points) to 21 s (bands at 92 k-points) on 4 vCPUs (Intel Xeon), summing to 40 s.", "r²SCAN+SOC single point with band energies (5 atoms, 64 k-points, with a search for the band edges over many further k-points): 7 s on 16 vCPUs (AMD EPYC).", "Together these used 6.2 vCPU-minutes."]}}